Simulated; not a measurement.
{"series": "Capture at the levels of Ge_Al–Ge_Al in α-Al₂O₃", "what_changes": "the charge", "about": "These values are gathered from the members' own records, and the series may have further members that aren't given here. A pair of members is compared in the methods that have both. The methods disagree on it if two put it in opposite orders, each by more than any stated margin, and it's otherwise too close to tell if one is within that margin. Signs are counted likewise. A percentage is null where the mean size is within the margin. Agreement between methods doesn't show that they're right.", "quantities": [{"quantity": "the level above the valence band, in eV", "methods_and_checks": ["DFT, in supercells of 120 to 224 sites, with the screened hybrid HSE06, r²SCAN with 1/ε∞ of exact exchange (DD-r²SCAN), the middle-range hybrid HISS and plain r²SCAN. Each has its own band edges and its own curves, along the line between the two charges' minima. A small v is a vacancy. HSE06's levels passed their lab check, missing 55 measured ones, mostly in Si, Ge and GaN, by 0.13 eV on average (10% of the gap), while HISS's and r²SCAN's failed it. HSE06's differences within a host missed by 0.14 eV, nearly their own mean size, its only three in oxides were about 0.4 eV too shallow, and no gate oxide or silicon nitride was checked."], "members": [{"member": "(+1/0)", "note": "+1 is never the stable charge.", "HSE06": 4.72, "DD-r²SCAN": 5.94, "HISS": 5.42, "r²SCAN": 3.98}, {"member": "(0/-1)", "note": "-1 is never the stable charge. Its own record has further notes.", "HSE06": 6.52, "DD-r²SCAN": 7.73, "HISS": 7.33, "r²SCAN": 5.67}, {"member": "(-1/-2)", "note": "-1 is never the stable charge. Its own record has further notes.", "HSE06": 5.61, "DD-r²SCAN": 6.81, "HISS": 6.27, "r²SCAN": 4.87}, {"member": "(-2/-3)", "note": "-3 is never the stable charge. Its own record has further notes.", "HSE06": 7.96, "DD-r²SCAN": 8.93, "HISS": 8.61, "r²SCAN": 7.13}], "agreement": {"margin": 0.03, "all methods": {"on_each_member's_sign": {"agree": 4, "disagree": 0}, "on_each_pair's_order": {"agree": 6, "disagree": 0}}, "DD-r²SCAN against HSE06": {"on_each_member's_sign": {"agree": 4, "disagree": 0}, "on_each_pair's_order": {"agree": 6, "disagree": 0}, "mean_difference": 1.15, "mean_absolute_difference_as_percent_of_the_mean_size": 18.5, "mean_absolute_difference_in_changes_between_members_as_percent_of_their_mean_size": 7.1}, "HISS against HSE06": {"on_each_member's_sign": {"agree": 4, "disagree": 0}, "on_each_pair's_order": {"agree": 6, "disagree": 0}, "mean_difference": 0.705, "mean_absolute_difference_as_percent_of_the_mean_size": 11.4, "mean_absolute_difference_in_changes_between_members_as_percent_of_their_mean_size": 4.9}, "r²SCAN against HSE06": {"on_each_member's_sign": {"agree": 4, "disagree": 0}, "on_each_pair's_order": {"agree": 6, "disagree": 0}, "mean_difference": -0.79, "mean_absolute_difference_as_percent_of_the_mean_size": 12.7, "mean_absolute_difference_in_changes_between_members_as_percent_of_their_mean_size": 4.0}}}, {"quantity": "the mean of the two charges' relaxation energies, in eV", "methods_and_checks": ["DFT, in supercells of 120 to 224 sites, with the screened hybrid HSE06, r²SCAN with 1/ε∞ of exact exchange (DD-r²SCAN), the middle-range hybrid HISS and plain r²SCAN. Each has its own band edges and its own curves, along the line between the two charges' minima. A small v is a vacancy. These missed their lab check: 20 in HSE06, mostly in GaN, were too large by 0.17 eV on average (53% of their mean), as an offset and not a factor, though changes within a host were good to 28%."], "members": [{"member": "(+1/0)", "note": "+1 is never the stable charge.", "HSE06": 1.71, "DD-r²SCAN": 1.89, "HISS": 1.91, "r²SCAN": 1.65}, {"member": "(0/-1)", "note": "-1 is never the stable charge. Its own record has further notes. HSE06's and r²SCAN's rest on an extended curve.", "HSE06": 2.01, "DD-r²SCAN": 2.21, "HISS": 2.23, "r²SCAN": 1.94}, {"member": "(-1/-2)", "note": "-1 is never the stable charge. Its own record has further notes.", "HSE06": 1.7, "DD-r²SCAN": 1.88, "HISS": 1.9, "r²SCAN": 1.58}, {"member": "(-2/-3)", "note": "-3 is never the stable charge. Its own record has further notes. HSE06's and r²SCAN's rest on an extended curve.", "HSE06": 1.79, "DD-r²SCAN": 1.97, "HISS": 1.93, "r²SCAN": 1.71}], "agreement": {"margin": 0.03, "all methods": {"on_each_member's_sign": {"agree": 4, "disagree": 0}, "on_each_pair's_order": {"disagree": 0}}, "DD-r²SCAN against HSE06": {"on_each_member's_sign": {"agree": 4, "disagree": 0}, "on_each_pair's_order": {"agree": 5, "disagree": 0}, "mean_difference": 0.185, "mean_absolute_difference_as_percent_of_the_mean_size": 10.3, "mean_absolute_difference_in_changes_between_members_as_percent_of_their_mean_size": 5.9}, "HISS against HSE06": {"on_each_member's_sign": {"agree": 4, "disagree": 0}, "on_each_pair's_order": {"disagree": 0}, "mean_absolute_difference_as_percent_of_the_mean_size": 10.5, "mean_absolute_difference_in_changes_between_members_as_percent_of_their_mean_size": 23.8}, "r²SCAN against HSE06": {"on_each_member's_sign": {"agree": 4, "disagree": 0}, "on_each_pair's_order": {"agree": 5, "disagree": 0}, "mean_difference": -0.0825, "mean_absolute_difference_as_percent_of_the_mean_size": 4.6, "mean_absolute_difference_in_changes_between_members_as_percent_of_their_mean_size": 18.8}}}, {"quantity": "the classical barrier to capturing an electron, in eV, where the level is in the gap and the curves give one under 2.5", "methods_and_checks": ["DFT, in supercells of 120 to 224 sites, with the screened hybrid HSE06, r²SCAN with 1/ε∞ of exact exchange (DD-r²SCAN), the middle-range hybrid HISS and plain r²SCAN. Each has its own band edges and its own curves, along the line between the two charges' minima. A small v is a vacancy. These missed their lab check: half of 16 in HSE06 were 0.12 to 2.3 eV where the measured activation energy is under 0.09, so a high one doesn't show that the real capture is slow."], "members": [{"member": "(+1/0)", "note": "+1 is never the stable charge. HSE06's and r²SCAN's rest on an extended curve."}, {"member": "(0/-1)", "note": "-1 is never the stable charge. Its own record has further notes. HSE06's, DD-r²SCAN's and r²SCAN's rest on an extended curve.", "HSE06": 0.02, "DD-r²SCAN": 0.0, "HISS": 0.0, "r²SCAN": 0.03}, {"member": "(-1/-2)", "note": "-1 is never the stable charge. Its own record has further notes.", "HSE06": 0.08, "r²SCAN": 0.05}, {"member": "(-2/-3)", "note": "-3 is never the stable charge. Its own record has further notes."}]}, {"quantity": "the classical barrier to capturing a hole, in eV, where the level is in the gap and the curves give one under 2.5", "methods_and_checks": ["DFT, in supercells of 120 to 224 sites, with the screened hybrid HSE06, r²SCAN with 1/ε∞ of exact exchange (DD-r²SCAN), the middle-range hybrid HISS and plain r²SCAN. Each has its own band edges and its own curves, along the line between the two charges' minima. A small v is a vacancy. These missed their lab check: half of 16 in HSE06 were 0.12 to 2.3 eV where the measured activation energy is under 0.09, so a high one doesn't show that the real capture is slow."], "members": [{"member": "(+1/0)", "note": "+1 is never the stable charge."}, {"member": "(0/-1)", "note": "-1 is never the stable charge. Its own record has further notes. HSE06's is over 1.3."}, {"member": "(-1/-2)", "note": "-1 is never the stable charge. Its own record has further notes. HSE06's rests on an extended curve."}, {"member": "(-2/-3)", "note": "-3 is never the stable charge. Its own record has further notes. HSE06's is over 2.5."}]}]}